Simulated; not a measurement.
{"formula": "BaRuO3", "space_group": "R-3m", "property": "relaxed structure and ground state", "method": {"name": "revPBE+D3", "program": "dft", "in_general": "The crystal is relaxed with density functional theory in a plane-wave PAW code, using revPBE+D3, with spin. That is revPBE, a GGA functional, with the D3(BJ) correction for dispersion forces. DFT starts from a learned potential's guess (PET-MAD or PET-OMat) where that lies near the starting structure, and from the starting structure too where the guess goes far. A few collinear magnetic orders are tried wherever a moment survives, and the relaxation keeps the starting symmetry unless such an order lowers it. All this is at 0 K, for perfectly ordered crystals, without zero-point energy, spin–orbit coupling or a Hubbard U.", "caveats": ["The ground state's runs didn't search the filling of the open d or f shell, so a state of lower energy, perhaps with a gap, may have been missed."]}, "structure": {"cell": {"a": 5.749, "c": 21.721}, "sites": [["Ba", "3a", 0, 0, 0], ["Ba", "6c", 0, 0, 0.219], ["Ru", "3b", 0, 0, 0.5], ["Ru", "6c", 0, 0, 0.3832], ["O", "9e", 0.5, 0, 0], ["O", "18h", 0.1569, 0.8431, 0.5588]], "relaxed_in": "revPBE+D3", "starting_structure": "a calculated one from the Materials Project", "before_relaxation": {"space_group": "R-3m", "cell": {"a": 5.795, "c": 21.589}, "sites": [["Ba", "3a", 0, 0, 0], ["Ba", "6c", 0, 0, 0.2179], ["Ru", "3b", 0, 0, 0.5], ["Ru", "6c", 0, 0, 0.3831], ["O", "9e", 0.5, 0, 0], ["O", "18h", 0.156, 0.844, 0.5585]]}}, "values": {"volume_Å3_per_atom": 13.82, "density_g_per_cm3": 6.88, "formation_energy_eV_per_atom": -1.763, "band_gap_eV": 0.0, "magnetic_order": "ferrimagnetic", "net_spin_moment_μB_per_formula_unit": 0.03, "largest_atomic_spin_moment_μB": 0.62}, "notes_on_the_results": {"notes": ["Relaxed BaRuO₃: space group R-3m, 15 atoms in the primitive cell, 13.82 Å³ per atom, 6.88 g/cm³", "Neighbours: Ba1 has 12 O (6 at 2.87 and 6 at 2.93 Å) [BaO₁₂ cuboctahedron]. Ba2 has 12 O (6 at 2.88 and 6 at 2.99 Å) [BaO₁₂ anticuboctahedron]. Ru1 has 6 O at 2.02 Å and 2 Ru at 2.54 Å [RuO₆ octahedron, angles 84 to 96°]. Ru2 has 6 O (3 at 1.98 and 3 at 2.01 Å) and 1 Ru at 2.54 Å [RuO₆ octahedron, angles 85 to 93°]. O1 has 2 Ru at 1.98 Å (180° apart) and 4 Ba (2 at 2.87 and 2 at 2.99 Å). O2 has 2 Ru at 2.01 and 2.02 Å (78° apart) and 4 Ba (2 at 2.88, 1 at 2.93 and 1 at 2.99 Å). The shortest Ba–Ru distance is 3.49 Å.", "Formation energy: −1.763 eV per atom, from bcc Ba (space group Im-3m), hcp Ru (space group P6_3/mmc) and O₂ molecules.", "Magnetism: ferrimagnetic, with a net moment of 0.03 μB per formula unit (μ₀M = 0.005 T). Spins are opposed in all of the Ru2–Ru2 pairs at 3.96 Å and in all at 5.07 Å. The pairs that O bridges at over 140° are Ru–O–Ru at 3.96 Å (180°), all opposed. The moments within atomic spheres, whose radii are about 0.4 of each atom's shortest bond and so grow with it, are Ru1 −0.25; Ru2 0.62 and −0.31; O1 0.04; O2 0.03 and −0.07 μB.", "This is the lowest state found from 14 collinear starts. On the structure relaxed from parallel spins, rougher runs with fewer k-points give the states these energies in meV per magnetic atom, by the share of pairs that are opposed: this order (half of Ru1–Ru2 at 2.53 Å and all of Ru2–Ru2 at 3.96 Å), −3.5; all of Ru1–Ru2 at 2.53 Å and none of Ru2–Ru2 at 3.96 Å, 0; all of Ru1–Ru2 at 2.53 Å and 1/3 of Ru2–Ru2 at 3.96 Å (0.3 μB on Ru), +1.1. With each relaxed and with the full k-points, this state lies 5.2 meV per magnetic atom below the state that parallel spins led to. Some spins of a parallel start turned over by themselves, so there is no relaxed parallel state to compare with. The list leaves out the state without moments, which lies at +6.1. The atoms that count as magnetic here are 2/3 of the Ru.", "Band gap (revPBE+D3): none, as the valence and conduction bands overlap, by at least 0.12 eV. The density of states at the Fermi level, averaged over about 0.1 eV, is 0.29 per eV per atom. Its spin polarisation is 22%, in favour of the majority spin."]}, "run_times": {"this_calculation": ["revPBE+D3 single point, 14 runs: from 5 s (15 atoms, 108 k-points, light settings) to 28 s (15 atoms, 108 k-points, spin-polarised, light settings) on 4 vCPUs, summing to 3.4 min.", "revPBE+D3 single point, 5 runs (spin-polarised): from 9 s (30 atoms, 54 k-points, light settings) to 28 s (15 atoms, 500 k-points) on 16 vCPUs, summing to 72 s.", "revPBE+D3 relaxation, 2 runs (15 atoms, 196 k-points, spin-polarised): 14 s (5 steps) and 19 s (6 steps) on 16 vCPUs.", "revPBE+D3 single point with band energies, 3 runs (15 atoms, 500 k-points, spin-polarised): from 21 s (bands at 43 k-points) to 79 s (bands at 523 k-points) on 16 vCPUs, summing to 2.4 min.", "s-dftd3, D3 dispersion energies at several volumes (15 atoms): 1 s on 4 vCPUs (Intel Xeon).", "Together these used 80 vCPU-minutes."]}}